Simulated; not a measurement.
{"title": "On bare rutile SnO₂(110), one Sn atom takes 3 CF₃COO", "sort": "removal by an acid", "process": "A model of a step in thermal atomic layer etching. Materials and reagents are varied systematically, so this pair needn't be a known or workable etch.", "surface": "bare rutile SnO₂(110). The reacting atom is one of the top Sn atoms, chosen for its low coordination. It starts with 5 O as neighbours.", "notation": "Each energy is that of its equation's right side less the left, so it's negative where energy is released. What isn't in square brackets is a gas.", "series": [{"series": "On oxides, a metal atom takes 3 CF₃COO", "what_changes": "the surface", "here": "bare rutile SnO₂(110)"}, {"series": "On the (110) face of a rutile dioxide, a metal atom takes 3 CF₃COO", "what_changes": "the compound", "here": "SnO₂"}, {"series": "On bare rutile SnO₂(110), one Sn atom takes 3 of an anionic ligand", "what_changes": "the ligand", "here": "CF₃COO"}, {"series": "On bare rutile SnO₂(110), one Sn atom takes one CF₃COO after another", "what_changes": "their number", "here": 3}], "method": {"slab": "The slab was cut from the bulk crystal, with 4 trilayers, of which the lowest 2 are held. Its back is bare and relaxed. For this record DFT relaxed all but the 72 held atoms of the slab's 144 (Sn₄₈O₉₆), in a periodic cell of 11.71 by 11.71 Å at 70° (1.29 nm²) that is 32.5 Å high.", "dft": "Plane-wave PAW DFT in our DFT code, with a cutoff of 570 eV (around which the plane waves fade out), the Γ point alone, Gaussian smearing of 0.02 eV and a dipole correction. Each gas is one molecule in a box, at the same cutoff. Structures were converged on r²SCAN+rVV10's own forces, to 0.03 eV/Å unless a doubt says otherwise, by our optimiser, in which a learned potential only chooses the next point. Each energy is then a single point with a search for lower electronic states, magnetic ones included. The values in HSE06-D3(BJ), rev-vdW-DF2, RPBE and ωB97M-V are such single points on r²SCAN+rVV10's structures, and not those methods' own minima or saddles. RPBE has no dispersion term, so can put a state that dispersion binds, as it does a large adsorbed molecule, far too high.", "search": "Each changed surface was searched with the potential PET-MAD-S 1.6, learned from r²SCAN without spin, with D3(BJ) added, in 480 to 528 relaxations from random starts, short hot dynamics, ligands placed anew, hops of anions and hops of protons. Only forms in which every ligand is whole and bonded to the reacting atom, and no other metal atom has moved by over 1.6 Å, were counted. Those counts include a deeper search, from new starts and with more moves of anions, for the surface with 2 CF₃COO on its Sn atom and 2 H on its O atoms and the surface with 3 CF₃COO on its Sn atom and 3 H on its O atoms. More starts were then made from these states' forms and their relatives' (with other ligands, or more or fewer, on this slab or a like one), and most were first relaxed and ranked with a second learned potential. Such a start led DFT to the given form of [the surface with 3 CF₃COO on its Sn atom and 3 H on its O atoms]. This record's counts and times leave out that ranking, and the starts that weren't kept. Molecules' shapes and spins were searched with the learned potential OrbMol-v2. DFT relaxed the lowest one or few of each, and its own lowest is given. A lower form may exist."}, "known_errors": ["This sort missed our check against whether acetylacetone etches oxide powders continuously, a little or not at all, which tests only an order. Over 9 cases, the energy of an atom's whole removal from one flat face in r²SCAN+rVV10 put 7 of 20 like pairs (35%) in the measured order, where the mark was 75% and chance gives 50%. So these energies alone don't tell which oxides an acid etches. No other acid was tested. Split afterwards, 4 of 6 pairs of one valence were right, but only 3 of the other 14. The likely reason is that these energies lack the entropy of the gas that is used up, and so favour a metal that takes more ligands.", "A search with twice the effort and another seed led DFT to a form of one of the changed surfaces over 0.1 eV lower in 11 of 46 repeated cases (by up to 1.33 eV). Those repeats were made without any deeper search. On halides, slabs with 1.5 to 2.1 times the atoms changed 12 cases' energies by 0.076 eV on average (2.1% of their mean size), and by at most 0.22. VASP, on the same structures and where it found the same total moments, changed 26 cases' energies by 0.035 eV on average (1.3% of their mean size), and by at most 0.18. A finer k-mesh changed 24 cases' energies by 0.007 eV on average (0.2% of their mean size), and by at most 0.08.", "With two or more ligands on the atom, one search alone can miss a far lower form. ", "Molecules and crystals passed our check of the changes between like cases, against measured or tabulated enthalpies, which include the vibrations that these energies lack. r²SCAN+rVV10's mean errors, with their shares of the enthalpies' mean size, were 0.17 eV (5%) for 19 sublimations of halides, 0.10 eV (9%) for 13 gaseous dimers and adducts, 0.31 eV (33%) for 9 gas reactions that each exchange two to four F for Cl (half of it from InF₃ alone) and 0.33 eV (35%) for 4 reactions that form gaseous acetylacetonates. In the first two groups its values mostly lie above the enthalpies. On r²SCAN+rVV10's structures the four shares were 4, 8, 50 and 52% in HSE06-D3(BJ); 11, 10, 39 and 46% in rev-vdW-DF2; 43, 42, 41 and 53% in RPBE; 4, 5, 35 and 24% in ωB97M-V.", "Energies are electronic ones, extrapolated to no smearing, with no zero-point, thermal or entropy terms and no spin–orbit coupling. They hold for this slab and coverage, and the slab's size wasn't varied for this case.", "These are differences between minima. No barrier was calculated, nor any decomposition of the ligands, and each gas is the one written molecule, though some would condense or form larger ones."], "doubts": ["Binding on this face changes with the number of layers. On the bare slab, split water is bound about 0.1 eV (6%) more weakly than with five or six."], "values": [{"quantity": "energy to take up the last ligand from its acid", "definition": "[the surface with 2 CF₃COO on its Sn atom and 2 H on its O atoms] + CF₃COOH → [the surface with 3 CF₃COO on its Sn atom and 3 H on its O atoms]", "eV": {"r²SCAN+rVV10": -1.69, "HSE06-D3(BJ)": -1.52, "rev-vdW-DF2": -1.43, "RPBE": -0.59, "ωB97M-V": -1.7}, "agreement": "The 4 methods with dispersion agree on the sign, and span 0.27 eV, or 16% of r²SCAN+rVV10's value. RPBE, without dispersion, has the same sign as r²SCAN+rVV10."}], "notes": ["In the search for the surface with 2 CF₃COO on its Sn atom and 2 H on its O atoms, the learned potential met a form 2.05 eV below its own lowest, in which a ligand was no longer bonded to the reacting atom, and which DFT didn't calculate (DFT met a form 0.75 eV lower in which a ligand was no longer bonded to the reacting atom). That form was passed over, so the state may be metastable.", "With 2 CF₃COO, 1 proton lies under the surface, and no way there was calculated. So that state's energy isn't that of binding on top.", "In the search for the surface with 3 CF₃COO on its Sn atom and 3 H on its O atoms, the learned potential met a form 1.28 eV below the given one, in which a ligand was no longer bonded to the reacting atom, and which DFT didn't calculate. That form was passed over, so the state may be metastable.", "With 3 CF₃COO, 1 proton lies under the surface, and no way there was calculated. So that state's energy isn't that of binding on top.", "With 3 CF₃COO, 1 of the surface's own O has changed site. That state's energy includes this, on which the methods can differ much."], "states": {"about": "All of these are r²SCAN+rVV10's, unless a key names another method. An atom's number is its place in the cell, and a bonded neighbour is any atom within about 1.3 times the sum of the covalent radii. A slab's gap and edges are those of the whole thin slab at its k-points, surface states and underside included, so they aren't the material's own. The dipole is the whole cell's, and is positive where its positive end is on top. Numbers differ from state to state. Positions are those of the reacting atom, its ligands and their bonded neighbours, or of the atoms around a vacancy, with the vacuum along +z.", "each": [{"state": "the starting surface", "formula": "Sn₄₈O₉₆", "bonded_neighbours_Å": {"Sn116": "O104 1.98, O127 2.05, O128 2.05, O134 2.05, O133 2.05"}, "bonds_that_tie_it_to_the_surface_Å": {"Sn116": [1.98, 2.05, 2.05, 2.05, 2.05]}, "bader_charges_e": {"Sn116": 2.53}, "gap_eV": {"r²SCAN+rVV10": 1.44, "HSE06-D3(BJ)": 2.43}, "band_edges_from_the_vacuum_eV": {"r²SCAN+rVV10": {"highest_filled": -7.84, "lowest_empty": -6.4}, "HSE06-D3(BJ)": {"highest_filled": -8.65, "lowest_empty": -6.22}}, "dipole_e_Å": -0.02, "positions_Å": "O104 12.41 4.58 15.33; Sn116 12.40 4.58 17.31; O127 10.38 4.69 17.60; O128 13.00 6.52 17.60; O133 11.81 2.64 17.60; O134 14.43 4.48 17.60"}, {"state": "the surface with 2 CF₃COO on its Sn atom and 2 H on its O atoms", "formula": "Sn₄₈C₄H₂O₁₀₀F₆", "other_starts_relaxed_by_dft_lie_higher_by_eV": [0.09, 0.11, 1.64, 1.82], "bonded_neighbours_Å": {"Sn116": "O128 2.04, O133 2.05, O127 2.10, O134 2.11, O147 2.17, O160 2.21", "H145": "O140 0.97", "H146": "O104 0.98"}, "bonds_that_tie_it_to_the_surface_Å": {"Sn116": [2.04, 2.05, 2.1, 2.11]}, "ligands'_bonds_to_metal_atoms_Å": ["CF₃COO: O147–Sn116 2.17, O153–Sn115 2.12", "CF₃COO: O154–Sn117 2.14, O160–Sn116 2.21"], "rise_from_its_starting_place_Å": 0.81, "bader_charges_e": {"Sn116": 2.58, "O147": -1.23, "O153": -1.23, "O154": -1.24, "O160": -1.24, "sum over the ligands": -1.37}, "gap_eV": {"r²SCAN+rVV10": 1.43, "HSE06-D3(BJ)": 2.43}, "dipole_e_Å": -0.06}, {"state": "the surface with 3 CF₃COO on its Sn atom and 3 H on its O atoms", "formula": "Sn₄₈C₆H₃O₁₀₂F₉", "other_starts_relaxed_by_dft_lie_higher_by_eV": [0.2, 0.27, 0.27, 0.52], "bonded_neighbours_Å": {"Sn116": "O133 2.12, O127 2.12, O134 2.12, O128 2.16, O168 2.16, O154 2.17, O161 2.43", "H145": "O104 0.98", "H146": "O140 0.97", "H147": "O144 0.99"}, "bonds_that_tie_it_to_the_surface_Å": {"Sn116": [2.12, 2.12, 2.12, 2.16]}, "ligands'_bonds_to_metal_atoms_Å": ["CF₃COO: O148–Sn115 2.13, O154–Sn116 2.17", "CF₃COO: O155–Sn121 2.22, O155–Sn122 2.26, O161–Sn116 2.43", "CF₃COO: O162–Sn117 2.13, O168–Sn116 2.16"], "rise_from_its_starting_place_Å": 1.15, "bader_charges_e": {"Sn116": 2.59, "O148": -1.25, "O154": -1.22, "O155": -1.28, "O161": -1.2, "O162": -1.24, "O168": -1.21, "sum over the ligands": -2.06}, "gap_eV": {"r²SCAN+rVV10": 1.53, "HSE06-D3(BJ)": 2.55}, "band_edges_from_the_vacuum_eV": {"r²SCAN+rVV10": {"highest_filled": -7.87, "lowest_empty": -6.34}, "HSE06-D3(BJ)": {"highest_filled": -8.74, "lowest_empty": -6.2}}, "dipole_e_Å": -0.04, "positions_Å": "O104 12.37 4.60 15.36; Sn115 9.86 2.77 17.39; Sn116 12.39 4.60 18.46; Sn117 15.01 6.34 17.44; Sn121 12.96 0.89 17.57; Sn122 15.73 2.79 17.55; O127 10.52 4.73 17.47; O128 12.95 6.47 17.54; O133 11.93 2.66 17.75; O134 14.39 4.38 17.78; O140 7.40 0.48 19.45; O144 13.03 9.25 18.90; H145 11.85 5.25 15.87; H146 7.77 1.22 19.94; H147 12.51 9.97 19.35; O148 9.59 2.74 19.50; C149 10.02 3.65 20.26; C150 9.29 3.78 21.62; F151 10.01 3.12 22.55; F152 8.08 3.22 21.57; F153 9.17 5.04 21.99; O154 10.98 4.42 20.11; O155 14.44 1.68 19.02; C156 14.03 2.23 20.14; C157 14.57 1.52 21.40; F158 14.17 2.12 22.50; F159 14.14 0.25 21.40; F160 15.91 1.51 21.35; O161 13.31 3.20 20.23; O162 15.08 6.63 19.55; C163 14.14 6.39 20.34; C164 14.30 6.94 21.78; F165 14.45 5.91 22.62; F166 15.36 7.73 21.88; F167 13.21 7.63 22.13; O168 13.08 5.75 20.16"}, {"state": "CF₃COOH", "formula": "C₂HO₂F₃", "bonded_neighbours_Å": {"H1": "O2 0.97"}, "bader_charges_e": {"H1": 0.61, "O8": -1.18}}]}, "run_times": ["r²SCAN+rVV10 relaxation in our DFT code, with the learned potential PET-MAD choosing the steps, 12 runs (144 to 168 atoms): 77 to 829 s each on 16 vCPUs (AMD EPYC, AMD EPYC 9755, Intel Xeon).", "r²SCAN+rVV10 single point in our DFT code, with a search for lower electronic states, 12 runs (144 to 168 atoms): 75 to 349 s each on 16 vCPUs (AMD EPYC, AMD EPYC 9755, Intel Xeon).", "search for low forms with the learned potential PET-MAD and D3(BJ), 7 runs (147 to 168 atoms): 1,850 to 4,718 s each on 16 vCPUs (AMD EPYC, Intel Xeon).", "search for low forms with the learned potential PET-MAD and D3(BJ) (144 atoms): 1,638 s on 32 vCPUs (Intel Xeon).", "rev-vdW-DF2 single point in our DFT code, with a search for lower electronic states, 3 runs (144 to 168 atoms): 55 to 166 s each on 16 vCPUs (AMD EPYC, AMD EPYC 9755, Intel Xeon).", "RPBE single point in our DFT code, with a search for lower electronic states, 3 runs (144 to 168 atoms): 53 to 105 s each on 16 vCPUs (AMD EPYC, AMD EPYC 9755).", "HSE06-D3(BJ) single point in our DFT code, with a search for lower electronic states (144 atoms): 14 s on one H200.", "ωB97M-V single point in our DFT code, with a search for lower electronic states (144 atoms): 31 s on one H200.", "HSE06-D3(BJ) single point in our DFT code, with a search for lower electronic states, 2 runs (160 to 168 atoms): 20 to 21 s each on one H100.", "ωB97M-V single point in our DFT code, with a search for lower electronic states, 2 runs (160 to 168 atoms): 47 to 49 s each on one H100.", "search for a molecule's low forms with the learned potential OrbMol-v2 (8 atoms): 22 s on 8 vCPUs (AMD EPYC).", "r²SCAN+rVV10 relaxation of a molecule in our DFT code, with the learned potential OrbMol-v2 choosing the steps (8 atoms): 20 s on 16 vCPUs (AMD EPYC).", "r²SCAN+rVV10 single point of a molecule in our DFT code, with a search for lower electronic states (8 atoms): 38 s on 8 vCPUs (AMD EPYC).", "rev-vdW-DF2 single point of a molecule in our DFT code, with a search for lower electronic states (8 atoms): 27 s on 8 vCPUs (AMD EPYC).", "RPBE single point of a molecule in our DFT code, with a search for lower electronic states (8 atoms): 14 s on 8 vCPUs (AMD EPYC).", "HSE06-D3(BJ) single point of a molecule in our DFT code, with a search for lower electronic states (8 atoms): 15 s on one H200.", "ωB97M-V single point of a molecule in our DFT code, with a search for lower electronic states (8 atoms): 19 s on one H200."]}